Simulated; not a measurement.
{"formula": "RbDyS2", "space_group": "R-3m", "property": "refractive index and optical absorption", "method": {"name": "r²SCAN+rVV10 by independent particles, moved to HSE06's gap, without excitons, local fields, phonons or spin–orbit coupling", "program": "our DFT code"}, "notes": ["The 4f electrons of Dy are held in the core, so every transition from or to them is missing, and the real crystal can absorb light below these onsets.", "The onsets share the error of HSE06's gap. In our tests on six semiconductors with 4f electrons in the core, HSE06's gap was narrower than the measured one, mostly an edge of absorption, by 0.35 eV on average and by up to 0.6.", "Coordinates of k are in the reciprocal axes of the conventional cell.", "The remaining notes are on the crystal's structure and ground state.", "Dy is calculated as trivalent, with its 4f electrons held in the core, so their moment and levels are left out. Its PAW file is pslibrary's, regenerated with an added f projector that was set by agreement with VASP.", "The gap in r²SCAN+rVV10 is usually too narrow, but the 4f levels that are left out, above all Pr's and Tb's, can really lie inside a wide gap, and make the real one narrower still."], "structure": {"cell": {"a": 4.036, "c": 22.828}, "sites": [["Rb", "3a", 0, 0, 0], ["Dy", "3b", 0, 0, 0.5], ["S", "6c", 0, 0, 0.2312]], "relaxed_in": "r²SCAN+rVV10", "starting_structure": "a measured one from the Crystallography Open Database"}, "values": {"refractive_index_at_long_wavelengths": 2.15, "electronic_permittivity": 4.61, "refractive_index_at_589_nm": 2.24, "refractive_index_at_589_nm_by_polarisation": {"across c": 2.28, "along c": 2.17}, "birefringence_at_long_wavelengths": 0.085, "birefringence_at_589_nm": 0.106, "abbe_number": 16, "onset_of_direct_absorption_at_1_per_μm_eV": 3.92, "onset_above_band_gap_eV": 0.73, "onset_of_direct_absorption_at_10_per_μm_eV": 3.97, "direct_absorption_at_589_nm_per_μm": 0, "efficiency_of_an_ideal_solar_cell_0.5_μm_thick_by_direct_absorption_percent": 0.1}, "ground_state": {"method": "r²SCAN+rVV10", "program": "our DFT code", "energy_above_hull_meV_per_atom": 0, "magnetic_order_without_4f_moments": "none"}, "notes_on_the_results": {"notes": ["Every transition is moved up by 0.66 eV, which makes the least direct gap 3.92 eV, as in HSE06. The band gap in HSE06 is 3.19 eV, and without phonons nothing is absorbed between the two.", "The transition across r²SCAN+rVV10's least direct gap, at the zone-boundary point k = (0, 0.5, 1), is allowed: its Kane energy 2|p|²/m is 3.51 eV, as a mean over polarisations (3.8 across c and 3.0 along c). That is summed over the 2 transitions within about 0.03 eV of the lowest.", "Up to 11 eV, the mean ε₂, smoothed, has peaks of 6.7 at 4.7 eV, 7.4 at 7.2 eV, 7.0 at 8.2 eV and 3.5 at 10.1 eV.", "Sunlight (AM1.5G) offers 1.1 mA/cm² above the band gap of 3.19 eV, of which a film 500 nm thick on a mirror, with no reflection at its front, absorbs 0.0 by direct transitions. With only the radiative loss of a perfect absorber with that gap, a film's efficiency would be 0.1%. With so indirect a gap a real film also absorbs with a phonon's help, as silicon does, and could be far more efficient."], "on_the_method": {"known_error": "We have no test with 4f electrons held in the core, and in our tests on 54 other crystals with direct gaps over 1.2 eV, it missed the refractive index measured below the gap by 3% on average."}}, "run_times": {"this_property": ["Our DFT code, HSE06 single point with band energies (4 atoms, 100 k-points, bands at 1 k-point): 17 s on 16 vCPUs (AMD EPYC).", "Our DFT code, r²SCAN+rVV10 single point with independent-particle optics, 2 runs (4 atoms, 196 k-points): 9 s (1 k-point for the optics, 15 empty bands) and 36 s (25 empty bands) on 4 vCPUs (AMD EPYC).", "Together these used 7.5 vCPU-minutes."]}}